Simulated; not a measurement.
{"formula": "Pd5IrSe12", "space_group": "C2/m", "property": "electric field gradients and quadrupole couplings", "method": {"name": "r²SCAN+rVV10", "program": "dft", "known_error": "These runs use's own PAW data, which differ from the ground state's."}, "notes": ["The gradients are for atoms at rest. Vzz is the tensor's principal value of largest size. A coupling is the size of eQVzz/h, for the isotope's tabulated quadrupole moment Q (Stone, IAEA, INDC(NDS)-0833, 2021). A site's number counts its element's sites in the structure's order.", "Spin–orbit coupling is left out, which can move the gradients at and beside Ir. In our tests it moved some heavy elements' by next to nothing, and Bi's in Bi₂Se₃ by over half."], "caution": "Some of these results are doubtful; see the notes after them.", "values": {"sites": {"Pd1": {"Vzz_1e21_V_per_m2": null}, "Pd2": {"Vzz_1e21_V_per_m2": null}, "Pd3": {"Vzz_1e21_V_per_m2": null}, "Ir": {"Vzz_1e21_V_per_m2": 11.9, "asymmetry": 0.01, "Vzz_axis": "at 58° to its shortest bond (to Se)", "isotope": "191Ir", "quadrupole_coupling_size_MHz": 235, "highest_NQR_line_MHz": 118}, "Se1": {"Vzz_1e21_V_per_m2": -8.18, "asymmetry": 0.7}, "Se2": {"Vzz_1e21_V_per_m2": 2.81, "asymmetry": 0.09}, "Se3": {"Vzz_1e21_V_per_m2": -8.23, "asymmetry": 0.71}, "Se4": {"Vzz_1e21_V_per_m2": 2.78, "asymmetry": 0.09}}}, "structure": {"cell": {"a": 6.427, "b": 11.137, "c": 10.711, "beta": 101.55}, "sites": [["Pd", "2a", 0, 0, 0], ["Pd", "4g", 0, 0.3334, 0], ["Pd", "4h", 0, 0.1667, 0.5], ["Ir", "2d", 0, 0.5, 0.5], ["Se", "4i", 0.1289, 0, 0.3771], ["Se", "4i", 0.2924, 0, 0.875], ["Se", "8j", 0.1239, 0.335, 0.377], ["Se", "8j", 0.2086, 0.1663, 0.125]], "relaxed_in": "r²SCAN+rVV10", "starting_structure": "a calculated one from the Alexandria database"}, "ground_state": {"method": "r²SCAN+rVV10", "program": "dft", "energy_above_hull_meV_per_atom": 23, "magnetic_order": "none"}, "notes_on_the_results": {"notes": ["In 10²¹ V/m², Vzz comes out as +2.74 (asymmetry 0.12) at Pd1, +2.71 (asymmetry 0.08) at Pd2 and +3.04 (asymmetry 0.01) at Pd3. That isn't given as a value, since it's what is left of large parts that cancel, on which our codes have disagreed.", "By Löwdin's projections in the DFT code, Ir's d orbitals hold 7.88 electrons, and dxy + dx²−y² − (dxz + dyz)/2 − dz² is 0.00, with z along the axis of Vzz. These counts move charge from anions to cations, so they compare only between sites with like neighbours, and to about 0.03 electron. A positive imbalance makes Vzz more positive, but uneven p orbitals, which aren't counted, often outweigh it.", "The gradient at Ir is less sure than the known error says.", "At Se1, Se2, Se3 and Se4, a coarser mesh of k-points may change the gradient by up to a quarter, or by 0.04 × 10²¹ V/m² where it is small."]}, "run_times": {"this_property": ["r²SCAN+rVV10 single point with electric field gradients (18 atoms, 540 k-points): 56 s on 16 vCPUs (Intel Xeon).", "r²SCAN+rVV10 single point with electric field gradients on a coarser k-mesh as a check (18 atoms, 320 k-points): 64 s on 16 vCPUs (Intel Xeon).", "r²SCAN+rVV10 single point (18 atoms, 288 k-points): 2.3 min on 16 vCPUs (Intel Xeon).", "Together these used 69 vCPU-minutes."]}}